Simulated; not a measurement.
{"formula": "AgCuPtF6", "space_group": "P4_2nm", "property": "lattice thermal conductivity", "of": {"temperature_K": 300}, "method": {"name": "harmonic phonons by finite displacements in r²SCAN", "program": "Our DFT code for the forces and phonopy 4.13 for the interpolation, with our own scripts for the force constants and sums", "known_error": "In our tests of r²SCAN, 11 of 136 crystals with a measured structure had an imaginary mode, and in 7 crystals whose lowest mode was at 20i to 73i cm⁻¹, VASP's lay within 9 cm⁻¹ of it."}, "notes": ["The values leave out spin–orbit coupling.", "The remaining notes are on the crystal's structure and ground state.", "r²SCAN puts Cu's and Ag's filled d levels too high, so such a compound's gap is typically 1 to 2 eV too narrow, and can close."], "caution": "Some of these results are doubtful; see the notes after them.", "structure": {"cell": {"a": 4.989, "c": 9.993}, "sites": [["Ag", "2a", 0, 0, 0], ["Cu", "2a", 0, 0, 0.3258], ["Pt", "2a", 0, 0, 0.6675], ["F", "4c", 0.1749, 0.1749, 0.5103], ["F", "4c", 0.2057, 0.2057, 0.8068], ["F", "4c", 0.217, 0.217, 0.1819]], "relaxed_in": "r²SCAN", "starting_structure": "a calculated one from the Alexandria database"}, "values": {"conductivity_W_per_m_K": null}, "ground_state": {"method": "r²SCAN", "program": "our DFT code", "energy_above_hull_meV_per_atom": 119, "magnetic_order": "none"}, "notes_on_the_results": {"notes": ["No conductivity was calculated, since the Boltzmann equation needs every phonon to be real.", "There are imaginary modes at 2 of the 6 wavevectors that were calculated. The lowest calculated mode is 13i cm⁻¹ at M. It has 60% of its kinetic energy on Ag and 24% on F, and moves the atoms mostly perpendicular to c. Ag moves furthest. So the crystal would probably distort at 0 K, unless zero-point motion prevents it. Heat can make such a structure stable, which harmonic phonons can't show."]}, "run_times": {"this_property": ["Our DFT code, r²SCAN single point (18 atoms, 288 k-points): 89 s on 4 vCPUs (Intel Xeon).", "Our DFT code, r²SCAN single point, 74 runs: from 23 s (18 atoms, 288 k-points) to 3.9 min (36 atoms, 144 k-points) on 16 vCPUs, summing to 2.4 h.", "Our DFT code, r²SCAN DFPT permittivity and Born charges with their ground state (18 atoms, 192 k-points, further k-points of its own for the field's response): 3.0 min on 16 vCPUs (Intel Xeon).", "phonopy, phonon spectrum and thermal properties from given force constants (18 atoms): 5 s on 4 vCPUs (Intel Xeon).", "phonopy, phonon density of states from given force constants (18 atoms): 2 s on 4 vCPUs (Intel Xeon).", "Together these used 39 vCPU-hours."]}}